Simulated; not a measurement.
{"formula": "NiNb4S8", "space_group": "P6_3/mmc", "property": "magnetic moments under pressure", "method": {"name": "r²SCAN, from cells of slightly less and more volume with the shape and atoms relaxed, at 0 K", "program": "dft", "known_error": "In our tests of r²SCAN on three strongly magnetic metals, the net moment's fall with pressure was within 12% of the measured one in two of them, but three times too small in YFe₂, and in 29 crystals whose d ln m/d ln V was 1 or more, another meta-GGA found no magnetic order in half, and typically differed by a factor of two in the rest."}, "notes": ["The remaining notes are on the crystal's structure and ground state.", "Without a U, r²SCAN can turn an insulating sulfide or selenide with moments into a metal, as r²SCAN did GaV₄S₈ in our tests, though most such metals had no gap in HSE06 either.", "r²SCAN can give a metal moments that are too large, or that the real one lacks, and can choose the wrong order."], "values": {"log_moment_slope_with_log_volume": 1.18, "hydrostatic_bulk_modulus_GPa": 74.6}, "structure": {"cell": {"a": 6.692, "c": 11.988}, "sites": [["Ni", "2a", 0, 0, 0], ["Nb", "2b", 0, 0, 0.25], ["Nb", "6h", 0.493, 0.986, 0.25], ["S", "4f", "1/3", "2/3", 0.1166], ["S", "12k", 0.1667, 0.3334, 0.6209]], "relaxed_in": "r²SCAN", "starting_structure": "a calculated one from the Materials Project"}, "ground_state": {"method": "r²SCAN", "program": "dft", "energy_above_hull_meV_per_atom": 0, "magnetic_order": "ferromagnetic"}, "notes_on_the_results": {"notes": ["With 2% less and more volume (steps of 0.02 in ln V), and the shape and atoms relaxed, in the same magnetic order, the pressure changes by +1.58 and −1.41 GPa, which is a bulk modulus of 74.6 GPa. Each 1% of volume changes a by 0.22% and c by 0.56%.", "The integral of the spin density's size, which is 0.18 μB per atom, changes by −2.45% when squeezed and by +2.29% when stretched, so d ln m/d ln V is 1.18. The net moment changes by −0.036 and +0.036 μB per formula unit."]}, "run_times": {"this_property": ["r²SCAN relaxation in a fixed cell, 5 runs (26 atoms, 320 k-points, spin-polarised): from 42 s (2 steps) to 75 s (4 steps) on 16 vCPUs (AMD EPYC), summing to 4.5 min."]}}